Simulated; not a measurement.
{"material": "La3HfBi5", "space_group": "P6_3/mcm (193)", "method": "Plane-wave PAW DFT in our DFT code, on a perfect, fully ordered crystal, which may really be disordered, or stable only at another pressure or temperature. The main method, r²SCAN, relaxed it at 0 K within its space group, and searched its primitive cell for a lower electronic or magnetic state. Its Fermi surface is in r²SCAN, PBEsol, LAK (the meta-GGA of Lebeda, Aschebrock and Kümmel), HSE06 and r²SCAN with spin–orbit coupling, all from that structure and any moments, with no further search. Spin–orbit coupling is left out unless it's named. The interpolated bands were cut into sheets at a row of energies, for a thermal mean at 295 K, and Chambers's formula was summed over the electrons' semiclassical orbits on them, without magnetic breakdown. Except in any section on phonons, the scattering isn't calculated. Every state is assumed to have either the same mean free path λ or the same relaxation time, whose size then cancels from the weak-field Hall coefficient. In r²SCAN, PBEsol, LAK, HSE06 and r²SCAN with spin–orbit coupling the sheets are the program's coarser ones, since the run with the usual ones failed. The Hall tensors for assumed scattering in r²SCAN, PBEsol, LAK, HSE06 and r²SCAN with spin–orbit coupling, at 295 K, and any bands' parts of them, come instead from further runs, in which our own code summed the weak-field limit of Chambers's formula over the sheets' triangles, with no orbits. Those sheets were cut at the usual accuracy.", "definitions": "The Hall tensor R is that of E = (R B) × J, and is negative for electrons. Its mean is a third of its trace. The Hall density is 1/|eR|, from that mean, and counts the carriers only for a single round pocket. ρλ is the resistivity times an equal path, and its mean is that of the mean conductivity. The Hall mobility is the size of the mean R over the mean resistivity, so in an anisotropic metal it mixes directions. It's left out where the anisotropy is extreme, or puts it above the mobility for every choice of axes. The ballistic conductance is per area of the named plane. x lies along a, y in the plane of a and b, and z at right angles to both.", "tests": "Our tests, as shares of a Hall tensor's largest component (or of 0.5e-10 m³/C, if that is more), for assumed scattering: in the main method, finer meshes and sheets moved about 4,000 metals' tensors at 0 K by a median 0.3%, about one in 100 by over 10%, and the worst by 56%. Our own sum over the triangles stands in for the orbits where the usual sheets failed, where ρλ differs over tenfold between directions, or where the tensors at 0 and 295 K lie very far apart. In PBEsol, VASP with BoltzTraP2 repeated 131 cells of up to 8 atoms within a median 2.5% for equal paths and 5% for equal times, though a tenth were over about 20% off, and the worst 73%. The finer settings moved the mean transverse magnetoresistance at 100 T nm by a median 0.3% of itself and up to 20%, where it's over 0.001%. HSE06's k-mesh is twice as coarse as the others', and neither it nor the phonons' meshes were tested.", "lab_check": "Our Hall coefficients missed their lab check, which was fixed beforehand for equal paths. In 15 nonmagnetic compounds at room temperature, two of them silicides and none an aluminide, the main method's differed from the measured ones by a median 59%, with one sign wrong, and 5 of 14 elements' signs were wrong too. For equal times the compounds' differed by 57%, with no sign wrong. With the phonons' own scattering they differed by 39%, with no sign wrong, in the 14 that gave a value. Most of the measurements are of films or were read off figures, and three doubtful ones were left out. Other studies of three of our worst misses, which we looked for only afterwards, differ from those used by up to tenfold and lie nearer to ours, so these figures may overstate our errors up to twofold.", "series": ["Crystals in P6_3/mcm with 4+6 Bi, 6 La and 2 X in the primitive cell: Hall coefficients"], "doubts": ["Dispersion may matter to its structure, and was left out, so any weakly bound layers or chains may lie too far apart.", "Some of these results are doubtful; see the notes after them."], "with_the_phonons'_scattering": "Its phonons weren't calculated, so its stability is unchecked too.", "Hall_coefficient_at_295_K_for_assumed_scattering_1e-10_m3_C": {"r²SCAN": {"equal_mean_free_paths": {"field along a": 11.3, "field along c": -19.1, "mean": 1.19}, "equal_relaxation_times": {"field along a": 10.2, "field along c": -6.56, "mean": 4.6}}, "PBEsol": {"equal_mean_free_paths": {"field along a": 11.9, "field along c": -30.1, "mean": -2.1}, "equal_relaxation_times": {"field along a": 11.5, "field along c": -20.3, "mean": 0.932}}, "LAK": {"equal_mean_free_paths": {"field along a": 12.9, "field along c": -26.8, "mean": -0.35}, "equal_relaxation_times": {"field along a": 11.3, "field along c": -12.3, "mean": 3.45}}, "HSE06": {"equal_mean_free_paths": {"field along a": 11.9, "field along c": -13.3, "mean": 3.5}, "equal_relaxation_times": {"field along a": 11.0, "field along c": -3.45, "mean": 6.16}}, "r²SCAN with spin–orbit coupling": {"equal_mean_free_paths": {"field along a": 6.8, "field along c": 30.4, "mean": 14.7}, "equal_relaxation_times": {"field along a": 5.81, "field along c": 42.2, "mean": 18.0}}}, "its_mean_for_equal_paths": {"sign": "The methods disagree on its sign.", "range_across_methods_1e-10_m3_C": 16.8, "as_percent_of_their_mean_size": 380.0, "equal_times_give_the_opposite_sign_in": ["PBEsol", "LAK"]}, "from_that_mean": {"HSE06": {"sign": "as of holes", "Hall_density_1e22_per_cm3": 1.78, "Hall_density_per_atom": 0.548, "Hall_mobility_for_each_nm_of_path_cm2_V_s": 0.844}, "r²SCAN with spin–orbit coupling": {"sign": "as of holes", "Hall_density_1e22_per_cm3": 0.425, "Hall_density_per_atom": 0.131, "Hall_mobility_for_each_nm_of_path_cm2_V_s": 3.64}}, "by_band_in_r²SCAN_for_equal_paths": {"about": "The bands near the Fermi level, upwards in energy, but for those with next to no part. Two that a screw axis sticks together on a face of the zone count as one.", "bands": [{"percent_of_the_conductivity": 45.4, "part_of_the_mean_Hall_coefficient_1e-10_m3_C": 3.31}, {"percent_of_the_conductivity": 54.6, "part_of_the_mean_Hall_coefficient_1e-10_m3_C": -2.12}]}, "magnetoresistance": {"about": "The rise of the resistivity in a field, in % and to no finer than 0.001, for equal paths. It depends only on the field times the path. A mean is over fields and currents along x, y and z. These values have no lab check.", "transverse_mean": {"r²SCAN": {"100 T nm": 2.9, "1000 T nm": 41.0}, "PBEsol": {"100 T nm": 3.6, "1000 T nm": 48.0}, "LAK": {"100 T nm": 2.7, "1000 T nm": 44.0}, "HSE06": {"100 T nm": 2.4, "1000 T nm": 39.0}, "r²SCAN with spin–orbit coupling": {"1000 T nm": 27.0}}, "longitudinal_mean": {"r²SCAN": {"100 T nm": 2.0, "1000 T nm": 19.0}, "PBEsol": {"100 T nm": 2.5, "1000 T nm": 25.0}, "LAK": {"100 T nm": 1.9, "1000 T nm": 22.0}, "HSE06": {"100 T nm": 1.6, "1000 T nm": 17.0}}, "in_r²SCAN_at_100_T_nm": {"field along x": {"current along x": 2.9, "current along y": 6.0, "current along z": 1.1}, "field along y": {"current along x": 6.0, "current along y": 2.9, "current along z": 1.1}, "field along z": {"current along x": 1.7, "current along y": 1.7, "current along z": 0.14}}}, "Fermi_surface": {"r²SCAN": {"rho_lambda_1e-16_ohm_m2": {"along a": 82.4, "along c": 21.0, "mean": 41.7}, "mean_speed_1e5_m_s": 7.5, "ballistic_conductance_1e15_S_m2": {"(0001)": 0.266, "(10-10)": 0.103, "(11-20)": 0.105, "(10-11)": 0.232}}, "PBEsol": {"rho_lambda_1e-16_ohm_m2": {"along a": 80.8, "along c": 20.4, "mean": 40.7}, "mean_speed_1e5_m_s": 6.77, "ballistic_conductance_1e15_S_m2": {"(0001)": 0.273, "(10-10)": 0.106, "(11-20)": 0.107, "(10-11)": 0.238}}, "LAK": {"rho_lambda_1e-16_ohm_m2": {"along a": 80.1, "along c": 20.7, "mean": 41.0}, "mean_speed_1e5_m_s": 7.62, "ballistic_conductance_1e15_S_m2": {"(0001)": 0.271, "(10-10)": 0.107, "(11-20)": 0.108, "(10-11)": 0.236}}, "HSE06": {"rho_lambda_1e-16_ohm_m2": {"along a": 80.3, "along c": 21.1, "mean": 41.5}, "mean_speed_1e5_m_s": 8.38, "ballistic_conductance_1e15_S_m2": {"(0001)": 0.264, "(10-10)": 0.105, "(11-20)": 0.107, "(10-11)": 0.233}}, "r²SCAN with spin–orbit coupling": {"rho_lambda_1e-16_ohm_m2": {"along a": 94.6, "along c": 18.8, "mean": 40.3}, "mean_speed_1e5_m_s": 5.68, "ballistic_conductance_1e15_S_m2": {"(0001)": 0.29, "(10-10)": 0.0915, "(11-20)": 0.0922, "(10-11)": 0.25}}}, "at_0_K": {"Hall_coefficient_1e-10_m3_C": {"r²SCAN": {"equal_mean_free_paths": {"field along a": 17.5, "field along c": -26.7, "mean": 2.79}, "equal_relaxation_times": {"field along a": 11.9, "field along c": -7.67, "mean": 5.36}}, "PBEsol": {"equal_mean_free_paths": {"field along a": 15.0, "field along c": -38.2, "mean": -2.73}, "equal_relaxation_times": {"field along a": 12.8, "field along c": -21.0, "mean": 1.52}}, "LAK": {"equal_mean_free_paths": {"field along a": 15.5, "field along c": -32.1, "mean": -0.389}, "equal_relaxation_times": {"field along a": 12.0, "field along c": -13.0, "mean": 3.67}}, "HSE06": {"equal_mean_free_paths": {"field along a": 14.8, "field along c": -23.0, "mean": 2.23}, "equal_relaxation_times": {"field along a": 11.6, "field along c": -2.99, "mean": 6.76}}, "r²SCAN with spin–orbit coupling": {"equal_mean_free_paths": {"field along a": 3.41, "field along c": 37.3, "mean": 14.7}, "equal_relaxation_times": {"field along a": 4.78, "field along c": 40.7, "mean": 16.7}}}, "largest_change_of_a_component_with_finer_meshes_and_sheets_in_r²SCAN": {"equal_mean_free_paths": {"1e-10_m3_C": 0.6, "percent_of_the_largest_component": 2.3}, "equal_relaxation_times": {"1e-10_m3_C": 0.33, "percent_of_the_largest_component": 2.8}}}, "copper_calculated_likewise": {"Hall_coefficient_at_295_K_1e-10_m3_C": {"with_the_phonons'_scattering": {"r²SCAN": -0.399, "PBEsol": -0.389, "RPBE": -0.477}, "equal_mean_free_paths": {"r²SCAN": -0.357, "PBEsol": -0.358, "LAK": -0.35, "HSE06": -0.375}, "equal_relaxation_times": {"r²SCAN": -0.452, "PBEsol": -0.453, "LAK": -0.444, "HSE06": -0.472}}, "transverse_magnetoresistance_at_100_T_nm_percent": {"r²SCAN": 0.027, "PBEsol": 0.027, "LAK": 0.027, "HSE06": 0.028}}, "structure_in_r²SCAN": {"conventional_cell": {"lengths_A": [9.8553, 9.8553, 6.5762], "angles_deg": [90.0, 90.0, 120.0]}, "primitive_vectors_A": [[9.8553, 0.0, 0.0], [-4.9277, 8.535, 0.0], [0.0, 0.0, 6.5762]], "fractional_sites": [["La", 0.3811, 0.0, 0.25], ["La", 0.0, 0.3811, 0.25], ["La", 0.6189, 0.6189, 0.25], ["La", 0.6189, 0.0, 0.75], ["La", 0.0, 0.6189, 0.75], ["La", 0.3811, 0.3811, 0.75], ["Hf", 0.0, 0.0, 0.0], ["Hf", 0.0, 0.0, 0.5], ["Bi", 0.3333, 0.6667, 0.0], ["Bi", 0.6667, 0.3333, 0.5], ["Bi", 0.6667, 0.3333, 0.0], ["Bi", 0.3333, 0.6667, 0.5], ["Bi", 0.7429, 0.0, 0.25], ["Bi", 0.0, 0.7429, 0.25], ["Bi", 0.2571, 0.2571, 0.25], ["Bi", 0.2571, 0.0, 0.75], ["Bi", 0.0, 0.2571, 0.75], ["Bi", 0.7429, 0.7429, 0.75]]}, "notes_on_the_results": {"doubts": ["In HSE06 the program warned of a possible lower state, with a gap or unpaired spins, though true metals can get that warning too. None was searched for.", "In r²SCAN its bands' parts of the mean Hall coefficient for equal paths nearly cancel, so unequal scattering could change even its sign.", "In r²SCAN its ρλ differs 3.9-fold between directions, so a polycrystal's Hall coefficient can lie far from this mean.", "In r²SCAN, HSE06 and r²SCAN with spin–orbit coupling the Hall tensor's terms change sharply with energy, which our row of energies may not resolve, so at 295 K it may be 10% off or more."]}, "run_times": ["r²SCAN relaxation of the crystal, with a search for lower electronic states, in our DFT code (18 atoms): 451 s on 32 vCPUs (Intel Xeon).", "r²SCAN Fermi sheets at 295 K, with their orbits in a magnetic field, in our DFT code, in which at least one calculation stopped for want of memory: 102 s on 16 vCPUs (AMD EPYC).", "r²SCAN Fermi sheets at 295 K, with their orbits in a magnetic field, in our DFT code (18 atoms): 209 s on 16 vCPUs (Intel Xeon).", "r²SCAN Fermi sheets at 0 K, with their orbits in a magnetic field, in our DFT code, 2 runs (18 atoms): 64 to 217 s each on 16 vCPUs (AMD EPYC, Intel Xeon).", "PBEsol Fermi sheets at 295 K, with their orbits in a magnetic field, in our DFT code, in which at least one calculation stopped for want of memory: 141 s on 16 vCPUs (Intel Xeon).", "PBEsol Fermi sheets at 295 K, with their orbits in a magnetic field, in our DFT code (18 atoms): 215 s on 16 vCPUs (Intel Xeon).", "PBEsol Fermi sheets at 0 K, with their orbits in a magnetic field, in our DFT code (18 atoms): 78 s on 16 vCPUs (Intel Xeon).", "LAK Fermi sheets at 295 K, with their orbits in a magnetic field, in our DFT code, in which at least one calculation stopped for want of memory: 131 s on 16 vCPUs (AMD EPYC).", "LAK Fermi sheets at 295 K, with their orbits in a magnetic field, in our DFT code (18 atoms): 118 s on 16 vCPUs (AMD EPYC).", "LAK Fermi sheets at 0 K, with their orbits in a magnetic field, in our DFT code (18 atoms): 157 s on 16 vCPUs (Intel Xeon).", "HSE06 Fermi sheets at 295 K, with their orbits in a magnetic field, in our DFT code, in which at least one calculation stopped for want of memory: 283 s on 16 vCPUs (Intel Xeon).", "HSE06 Fermi sheets at 295 K, with their orbits in a magnetic field, in our DFT code (18 atoms): 91 s on 16 vCPUs (AMD EPYC).", "HSE06 Fermi sheets at 0 K, with their orbits in a magnetic field, in our DFT code (18 atoms): 248 s on 16 vCPUs (Intel Xeon).", "r²SCAN with spin–orbit coupling Fermi sheets at 295 K, with their orbits in a magnetic field, in our DFT code, in which at least one calculation stopped for want of memory: 368 s on 16 vCPUs (AMD EPYC).", "r²SCAN with spin–orbit coupling Fermi sheets at 295 K, with their orbits in a magnetic field, in our DFT code (18 atoms): 227 s on 16 vCPUs (Intel Xeon).", "r²SCAN with spin–orbit coupling Fermi sheets at 0 K, with their orbits in a magnetic field, in our DFT code (18 atoms): 393 s on 16 vCPUs (Intel Xeon).", "r²SCAN Fermi sheets at 295 K, for the sum over their triangles, in our DFT code (18 atoms): 1,040 s on 16 vCPUs (Intel Xeon).", "PBEsol Fermi sheets at 295 K, for the sum over their triangles, in our DFT code (18 atoms): 489 s on 16 vCPUs (AMD EPYC).", "LAK Fermi sheets at 295 K, for the sum over their triangles, in our DFT code (18 atoms): 685 s on 16 vCPUs (AMD EPYC).", "HSE06 Fermi sheets at 295 K, for the sum over their triangles, in our DFT code (18 atoms): 1,635 s on 16 vCPUs (AMD EPYC 9755).", "r²SCAN with spin–orbit coupling Fermi sheets at 295 K, for the sum over their triangles, in our DFT code, in which at least one calculation stopped for want of memory (18 atoms): 806 s on 16 vCPUs (Intel Xeon).", "r²SCAN with spin–orbit coupling Fermi sheets at 295 K, for the sum over their triangles, in our DFT code (18 atoms): 605 s on 32 vCPUs (AMD EPYC)."]}